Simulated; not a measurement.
{"formula": "Sr2MgMoO6", "space_group": "I4/m", "property": "point defect", "of": {"defect": "La on Sr's site"}, "method": {"name": "r²SCAN supercell at one k-point, searched from several starting structures in PBEsol, corrected for its size, and set against HSE06's band edges", "program": "VASP 6.6.1, with our DFT code for the band edges and the permittivity, and pydefect 0.10.1 for the correction"}, "notes": ["Charges from +1 to −1 were calculated, in a supercell of 60 atoms whose images lie 9.6 Å apart. There, at one mean-value k-point, away from Γ, VASP relaxed ten defect structures with PBEsol, and then, with r²SCAN, the best at each charge that the defect held. A relaxation stops, often at its first step in the second functional, once it is predicted to gain under 4 meV more in the first or 8 meV in the second, and that gain is counted. One that runs out of steps may have up to 50 meV left. The size correction (after Kumagai and Oba) uses a static permittivity of 21 to 25 by axis.", "Only the nearest neighbours are listed, so longer bonds may be left out. In such a compound of Mo, HSE06's gap may be too wide as well as too narrow, and the levels' depths err with it. The edges' error also passes into the formation energies of charged states, and of those with a shallow or localised carrier.", "The remaining notes are on the crystal's structure and ground state.", "A measured crystal that otherwise matches it is reported with a distortion to a lower symmetry, which the calculated one lacks.", "The gap in r²SCAN is typically 20 to 30% too narrow, by our tests."], "caution": "Some of these results are doubtful; see the notes after them.", "values": {"host_band_gap_eV": 3.54, "stable_charges": [1, 0], "further_charges_may_be_stable": true, "transition_levels": [{"charges": "+1/0", "above_valence_band_eV": 3.02, "below_conduction_band_eV": 0.52, "kind": "electron localised at the defect"}], "formation_energy_with_fermi_level_at_valence_band_top_eV": {"+1": -3.24, "0": -0.22}, "formation_energy_with_fermi_level_in_mid_gap_eV": -1.47, "growth_for_these_energies": {"favours_the_defect": "most", "chemical_potentials_from_elements_at_0_K_eV": {"La": -4.22, "Sr": -3.0}, "in_equilibrium_with": ["elemental Mo", "solid MgO from the Materials Project", "solid SrMoO₄ from the Materials Project", "solid La₅Mo₂O₁₂ (structure by analogy)"]}, "unpaired_electrons": {"+1": 0, "0": 1}, "capture_of_a_carrier": {"charge_before": 0, "captures": "hole", "zero_phonon_line_eV": 3.02, "relaxation_energy_eV": 0.75, "mean_phonon_energy_meV": 76, "huang_rhys_factor": 9.9, "classical_barrier_to_nonradiative_capture_eV": 1.72, "emission_peak_if_radiative_eV": 2.27, "emission_width_at_300_K_eV": 0.59}}, "structure": {"cell": {"a": 5.559, "c": 7.959}, "sites": [["Sr", "4d", 0, 0.5, 0.25], ["Mg", "2a", 0, 0, 0], ["Mo", "2b", 0, 0, 0.5], ["O", "4e", 0, 0, 0.259], ["O", "8h", 0.2239, 0.2946, 0]], "relaxed_in": "r²SCAN", "starting_structure": "a measured one from the Crystallography Open Database"}, "ground_state": {"method": "r²SCAN", "program": "our DFT code", "energy_above_hull_meV_per_atom": 0, "magnetic_order": "none"}, "notes_on_the_results": {"notes": ["Its formation energy is below zero at every Fermi level, so either the crystal takes up this defect in bulk, or a competing phase that would limit it isn't listed.", "Aligned by the mean electrostatic potential, HSE06's valence-band top lies 0.73 eV below r²SCAN's, and its conduction-band bottom 0.24 eV above r²SCAN's, whose gap is 2.57 eV with the supercell's settings. Unless it is said below, a deep level stays put while those edges move, so its depth changes by that edge's shift.", "At the level (+1/0) the electron is localised on a single Mo (one with 6 O neighbours). Its energy is taken from the orbital that it fills, in the distorted cell with that orbital empty, since r²SCAN would spread it out, and moves with the conduction-band bottom from r²SCAN to HSE06. It isn't known whether the defect can turn negative, since no starting structure put a second electron into the first one's distortion.", "At a charge of +1, it has 12 O at 2.52 to 3.02 Å, where Sr had 12 O at 2.61 to 3.00 Å. At a charge of 0 the defect has the localised electron. 69% of its orbital is on one Mo, with 13% in all on two O nearby. The Mo's 6 bonds to O, of 1.90 to 1.95 Å, change by between −0.01 and +0.06 Å.", "At a charge of 0 the defect can capture a hole from the valence-band top, which frees 3.02 eV. The atoms then move, by 1.9 amu^½ Å in mass-weighted distance, and give 0.75 eV to phonons, so the emission peaks at 2.27 eV. Of that relaxation, 0.34 eV is the correction for the cell's size, mostly for the ions' polarisation beyond it. The motion and its forces are only those within the cell. By the forces that set off that motion, the phonons' mean energy is 76 meV, and so the Huang–Rhys factor is 9.9. That makes the band 0.56 eV wide at half its height in the cold, and 0.59 eV at 300 K. The two states' parabolas cross 1.7 eV up, which is the classical barrier to capture without light. Any error in HSE06's gap passes into these energies. Stiff modes rule the phonons' mean energy, so the Huang–Rhys factor is a lower bound. The hole is taken from its band's edge, though by this method it first traps itself in this crystal, by 0.55 eV, which would lower the zero-phonon line by as much. In our tests in GaN, this method's emission peaks were 0.15 to 0.9 eV too low.", "Where La has a partly filled d or f shell, its levels are less sure, since r²SCAN misplaces such a shell. At a charge of −1 the extra electrons spread widely from each of the search's usual starting structures that settled in PBEsol, whose conduction band lies too low. So four distorted starting structures were relaxed again at a k-point where that band lies 0.07 eV higher. None gave a settled structure with those electrons localised in the gap. A DX centre isn't ruled out.", "By this method an electron also traps itself in the perfect crystal, by 0.34 eV, so no more than the rest of its depth binds it to the defect.", "O₂ is taken as no richer than at 1000 K and 1 bar, and all else is at 0 K. With the Fermi level less than 3.24 eV above the valence-band top its energy is below zero, so it would form until it had pushed the Fermi level back.", "The remaining notes are on the crystal's structure and ground state.", "The crystal's relaxation began in space group P-1 with 10 atoms in the primitive cell, and ended within 0.03 Å of the higher symmetry of space group I4/m."], "on_the_method": {"known_error": "Twenty donors' levels were 0.15 eV from measured ones on average, but the seven deeper than 0.1 eV were 0.4 off and the worst 1.4; formation energies were 0.5 eV off for Schottky and Frenkel pairs, nearly all in halides, and a like calculation of neutral oxygen vacancies was 0.8 eV off."}}, "run_times": {"this_property": ["Our DFT code, r²SCAN single point (10 atoms, 4×4×4 k-mesh): 7 s on 4 vCPUs (AMD EPYC).", "Our DFT code, r²SCAN single point (10 atoms, 7×7×7 k-mesh): 10 s on 16 vCPUs (AMD EPYC).", "Our DFT code, HSE06 single point with band energies (10 atoms, 4×4×4 k-mesh, bands at 1 k-point): 35 s on 16 vCPUs (AMD EPYC).", "Our DFT code, r²SCAN single point with band energies (10 atoms, 210 k-points, bands at 4 k-points): 16 s on 4 vCPUs (AMD EPYC).", "Our DFT code, r²SCAN DFPT Γ-point phonons, permittivity and Born charges with their ground state (10 atoms, 5×5×5 k-mesh, further k-points of its own for the field's response): 34 s on 16 vCPUs (AMD EPYC).", "pydefect, finite-size charge corrections, 13 runs: 2 to 3 s each on 4 vCPUs (AMD EPYC), summing to 31 s.", "Its runs, timed or not, include those on the perfect crystal, and any on an element, but not those behind its hull of competing phases."]}}